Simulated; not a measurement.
{"property": "core-level binding energies and their shifts (XPS)", "surface": "bare Ru(0001)", "species": "Ru(EtCp)2 (bis(ethylcyclopentadienyl)ruthenium), after a reaction on the surface. Its Ru is bonded to 3 Ru of the surface; 4 of its C are each bonded to 1 Ru of the surface; 1 of its H is bonded to 1 Ru of the surface. It has rearranged. Within the adsorbate 4 Ru–C and 1 C–H bonds opened and 1 Ru–H bond formed.", "structure_from": "r²SCAN+rVV10 in our DFT code relaxed it, after a search with a learned potential. That search was for the whole adsorbate and met this product on the way, so other products may lie lower, and the barrier to it wasn't calculated. In that functional it lies at -3.91 eV from the clean slab and the free adsorbate.", "series": ["Core levels of the products of the adsorption of compounds of Ru on bare Ru(0001), changing the ligands", "Core levels of the products of the adsorption of Ru(EtCp)2 on the close-packed faces of bare metals, changing the metal", "Core levels of the products of the adsorption of Ru(EtCp)2 on the metals, nitrides and oxides that meet in selective deposition, changing the surface", "Core levels of the products of the adsorption of Ru(EtCp)2 on Ru(0001), changing how the surface is ended"], "slab": "The slab was cut from the bulk crystal, with 4 atomic layers. The lowest 2 are held at the bulk's places. Here its cell has 65 Ru, 14 C and 18 H in all, on 1.01 nm², which makes 0.99 of the added species per nm².", "definition": "A binding energy is the energy that takes one electron out of that atom's core shell, with the other electrons relaxed and the nuclei held, as in the main line of an X-ray photoelectron spectrum (XPS). It counts from the Fermi level. For a shift from a gas, the clean face's work function is added. A shift is this line less the other, so that a positive one is a higher binding energy. Its initial-state part is the change in the depth of the shell's Kohn–Sham level without a hole, and its final-state part is the rest, which is negative where the hole is better screened. Satellites, multiplets and vibrations are left out.", "method": "Plane-wave PAW DFT in VASP 6.6.1, in r²SCAN, RPBE and PBEsol, all on that one structure, with a cutoff of 450 eV, real-space projectors, Gaussian smearing of 0.15 eV, a shifted 3×3 mesh, and the Coulomb kernel cut off across the vacuum. The PAW files are Ru, C and H. Each energy is the difference of two self-consistent total energies, with and without the hole (ΔSCF). The hole is spherical and has no spin, and the rest of the core is frozen. The runs have no spin. The electron goes to the Fermi level. Our own classical correction, for a charge and its mirror image with the calculated dipole, takes out the repulsion of the hole's periodic images. Charges are Bader's, from critic2, and count the hole's own. They're only a rough guide to a shift, since a hole makes its atom's basin swell, and the border between two atoms of one element moves easily. So a species' gain of Bader electrons overstates what the hole draws from the slab, most of all where its atom is bonded to the surface. A bond here is a distance within about 0.4 Å of the sum of two covalent radii.", "scale": "The calculation gives only differences, so each functional is made to match one measured line of each element, which no shift depends on: Ru 3d5/2 at 280 eV from the Fermi level in ruthenium (as given by the X-Ray Data Booklet); C 1s at 290.84 eV in CH4 gas (as given by Wang and Chong, 2025).", "known_errors": "Our lab check was on faces of metals, clean and with atoms or small molecules. r²SCAN missed 19 measured shifts of the substrate's own top atoms by 0.07 eV on average, or 20% of their mean size (RPBE by 0.06 eV and PBEsol by 0.06 eV), and by 0.1 at most, and had the right sign in 15 of the 15 of 0.2 eV or more. It missed 34 binding energies by 0.20 eV on average, or 0.05% (RPBE by 0.26 eV and PBEsol by 0.27 eV), and by 0.7 at most. In a change of those from one species or surface to another it missed by 0.29 eV, or 23% of the changes' mean size. That met our own marks. It had no case like this one, with such a species on this sort of substrate, so these values' errors may be larger. A transition metal's own line in a compound is less sure: r²SCAN missed 6 measured shifts of Ti, Cr, Fe and Co between gases by 0.45 eV on average, or 18% (HSE06 by 0.30 eV). On the molecules by which we chose the PAW files, r²SCAN's shifts differed on average from those of all-electron PySCF, whose whole core relaxes, by 0.34 eV for Ru (5%; 3 molecules; 0.07 eV in the final-state part alone) and 0.05 eV for C (1%; 10 molecules; 0.03 eV in the final-state part alone). In tests on Al, Cu or Ru, a line moved by 0.02 eV on average and 0.07 at most with the holes twice as far apart, at the same coverage (6 holes, in PBEsol); by 0.01 eV on average and 0.02 at most with a finer k-mesh (6 holes, in PBEsol); by 0.04 eV on average and 0.14 at most with a cutoff of 600 eV and exact projectors (6 holes, in r²SCAN). At the top of a tall species the holes' distance moved one by 0.11 eV. No thicker slab of a metal was tested. No shift of a surface species from a free molecule was checked against measurements, and such a one also has the error of the face's vacuum level. The lines are for this coverage, and include the field of the species in the other cells. In three PBEsol tests outside metals, a quarter of the coverage moved a line by 0.14 to 0.37 eV, or 14 to 27% of the species' change to the vacuum level. A line also depends on its structure: bonds 0.02 Å shorter moved one molecule's Hf 4f by 0.22 eV.", "not_calculated": "The lines of 1 further sort of atom in or beside the species.", "substrate": {"about": "Its own lines are of a hole in a supercell of 96 atoms of the bulk crystal, at the slab's calculated lattice. The scales' crystals have lattices of their own, so even a pure metal's line can differ a little from the one that sets its scale.", "binding_energy_eV": {"Ru 3d5/2": {"r²SCAN": 279.99, "RPBE": 280.0, "PBEsol": 279.99}}, "clean_face's_work_function_eV": {"r²SCAN": 5.05, "RPBE": 4.87, "PBEsol": 5.17}, "work_function_with_the_species_in_r²SCAN_eV": 3.54}, "lines": [{"line": "Ru 3d5/2", "atom": "Ru1", "which_is": "Ru in C14H18Ru, bonded to H and 6 C, and to 3 Ru of the surface", "atoms_like_it_with_itself": 1, "bond_lengths_ang": {"H": [1.73], "C": [2.04, 2.21, 2.21, 2.23, 2.26, 2.28], "surface Ru": [2.58, 2.64, 2.86]}, "height_over_the_clean_face's_outermost_heavy_atom_ang": 2.2, "binding_energy_eV": {"r²SCAN": 280.04, "RPBE": 280.01, "PBEsol": 279.97}, "shifts": [{"from": "the substrate's own line", "eV": {"r²SCAN": 0.04, "RPBE": 0.02, "PBEsol": -0.03}, "initial-state_part_in_r²SCAN_eV": -0.29, "final-state_part_in_r²SCAN_eV": 0.33}, {"from": "free Ru(EtCp)2's Ru bonded to 10 C", "eV": {"r²SCAN": -0.4, "RPBE": -0.49, "PBEsol": -0.29}, "initial-state_part_in_r²SCAN_eV": 2.33, "final-state_part_in_r²SCAN_eV": -2.73}], "in_r²SCAN": {"bader_charge_without_and_with_the_hole_e": [0.49, 0.15], "species'_gain_of_bader_electrons_with_the_hole": 1.04, "correction_for_the_hole's_images_already_included_eV": 0.0}}, {"line": "C 1s", "atom": "C2", "which_is": "C in C14H18Ru, bonded to 2 C and Ru, and to Ru of the surface", "atoms_like_it_with_itself": 1, "bond_lengths_ang": {"C": [1.47, 1.47], "Ru": [2.04], "surface Ru": [2.15]}, "height_over_the_clean_face's_outermost_heavy_atom_ang": 2.0, "binding_energy_eV": {"r²SCAN": 283.76, "RPBE": 283.84, "PBEsol": 284.02}, "shifts": [{"from": "free Ru(EtCp)2's C bonded to H, 2 C and Ru (the mean of 4 such atoms, at 289.87 eV in r²SCAN)", "eV": {"r²SCAN": -1.06, "RPBE": -1.09, "PBEsol": -0.8}, "initial-state_part_in_r²SCAN_eV": 1.8, "final-state_part_in_r²SCAN_eV": -2.86}], "in_r²SCAN": {"bader_charge_without_and_with_the_hole_e": [-0.23, -1.03], "species'_gain_of_bader_electrons_with_the_hole": 0.93, "correction_for_the_hole's_images_already_included_eV": 0.0}}, {"line": "C 1s", "atom": "C3", "which_is": "C in C14H18Ru, bonded to H and 2 C, and to Ru of the surface", "atoms_like_it_with_itself": 1, "bond_lengths_ang": {"H": [1.08], "C": [1.43, 1.47], "surface Ru": [2.19]}, "height_over_the_clean_face's_outermost_heavy_atom_ang": 2.2, "binding_energy_eV": {"r²SCAN": 283.7, "RPBE": 283.73, "PBEsol": 283.83}, "shifts": [{"from": "free Ru(EtCp)2's C bonded to H, 2 C and Ru (the mean of 4 such atoms, at 289.77 eV in r²SCAN)", "eV": {"r²SCAN": -1.02, "RPBE": -1.1, "PBEsol": -0.89}, "initial-state_part_in_r²SCAN_eV": 1.27, "final-state_part_in_r²SCAN_eV": -2.29}], "in_r²SCAN": {"bader_charge_without_and_with_the_hole_e": [-0.13, -1.22], "species'_gain_of_bader_electrons_with_the_hole": 0.86, "correction_for_the_hole's_images_already_included_eV": 0.0}}, {"line": "C 1s", "atom": "C4", "which_is": "C in C14H18Ru, bonded to H and 2 C, and to Ru of the surface", "atoms_like_it_with_itself": 2, "bond_lengths_ang": {"H": [1.08], "C": [1.44, 1.44], "surface Ru": [2.26]}, "height_over_the_clean_face's_outermost_heavy_atom_ang": 2.3, "binding_energy_eV": {"r²SCAN": 284.14, "RPBE": 284.14, "PBEsol": 284.23}, "shifts": [{"from": "free Ru(EtCp)2's C bonded to H, 2 C and Ru (the mean of 4 such atoms, at 289.77 eV in r²SCAN)", "eV": {"r²SCAN": -0.58, "RPBE": -0.69, "PBEsol": -0.5}, "initial-state_part_in_r²SCAN_eV": 1.74, "final-state_part_in_r²SCAN_eV": -2.32}], "in_r²SCAN": {"bader_charge_without_and_with_the_hole_e": [-0.14, -1.22], "species'_gain_of_bader_electrons_with_the_hole": 0.84, "range_of_the_like_atoms'_initial-state_shifts_from_this_one_eV": [0.0, 0.22], "correction_for_the_hole's_images_already_included_eV": 0.0}}, {"line": "C 1s", "atom": "C5", "which_is": "C in C14H18Ru, bonded to H, 2 C and Ru", "atoms_like_it_with_itself": 4, "bond_lengths_ang": {"H": [1.08], "C": [1.42, 1.43], "Ru": [2.28]}, "height_over_the_clean_face's_outermost_heavy_atom_ang": 3.4, "binding_energy_eV": {"r²SCAN": 284.47, "RPBE": 284.46, "PBEsol": 284.53}, "shifts": [{"from": "free Ru(EtCp)2's C bonded to H, 2 C and Ru (the mean of 4 such atoms, at 289.87 eV in r²SCAN)", "eV": {"r²SCAN": -0.35, "RPBE": -0.47, "PBEsol": -0.3}, "initial-state_part_in_r²SCAN_eV": 1.79, "final-state_part_in_r²SCAN_eV": -2.14}], "in_r²SCAN": {"bader_charge_without_and_with_the_hole_e": [-0.12, -1.26], "species'_gain_of_bader_electrons_with_the_hole": 0.78, "range_of_the_like_atoms'_initial-state_shifts_from_this_one_eV": [-0.01, 0.06], "correction_for_the_hole's_images_already_included_eV": -0.02}}, {"line": "C 1s", "atom": "C6", "which_is": "C in C14H18Ru, bonded to 3 C and Ru", "atoms_like_it_with_itself": 1, "bond_lengths_ang": {"C": [1.43, 1.43, 1.5], "Ru": [2.21]}, "height_over_the_clean_face's_outermost_heavy_atom_ang": 4.4, "doubt": "The hole draws much of an electron from the slab, although it lies over 4 Å above the surface. That state may be weak in a spectrum, whose main line would then lie higher.", "binding_energy_eV": {"r²SCAN": 284.67, "RPBE": 284.67, "PBEsol": 284.78}, "shifts": [{"from": "free Ru(EtCp)2's C bonded to 3 C and Ru", "eV": {"r²SCAN": -0.24, "RPBE": -0.35, "PBEsol": -0.17}, "initial-state_part_in_r²SCAN_eV": 1.76, "final-state_part_in_r²SCAN_eV": -2.0}], "in_r²SCAN": {"bader_charge_without_and_with_the_hole_e": [-0.09, -1.21], "species'_gain_of_bader_electrons_with_the_hole": 0.85, "correction_for_the_hole's_images_already_included_eV": -0.04}}, {"line": "C 1s", "atom": "C7", "which_is": "C in C14H18Ru, bonded to 3 C", "atoms_like_it_with_itself": 1, "bond_lengths_ang": {"C": [1.43, 1.44, 1.5]}, "height_over_the_clean_face's_outermost_heavy_atom_ang": 2.4, "binding_energy_eV": {"r²SCAN": 284.11, "RPBE": 284.1, "PBEsol": 284.26}, "shifts": [{"from": "free Ru(EtCp)2's C bonded to 3 C and Ru", "eV": {"r²SCAN": -0.8, "RPBE": -0.91, "PBEsol": -0.69}, "initial-state_part_in_r²SCAN_eV": 2.02, "final-state_part_in_r²SCAN_eV": -2.82}], "in_r²SCAN": {"bader_charge_without_and_with_the_hole_e": [-0.12, -1.19], "species'_gain_of_bader_electrons_with_the_hole": 0.88, "correction_for_the_hole's_images_already_included_eV": 0.0}}, {"line": "C 1s", "atom": "C8", "which_is": "C in C14H18Ru, bonded to 2 H and 2 C", "atoms_like_it_with_itself": 2, "bond_lengths_ang": {"H": [1.09, 1.1], "C": [1.5, 1.52]}, "height_over_the_clean_face's_outermost_heavy_atom_ang": 5.2, "doubt": "With a hole in every cell the work function is under 2 eV, so the species probably draws too many electrons. In one such test, putting the holes twice as far apart cut those by 30%, and the line by 0.11 eV. The hole draws much of an electron from the slab, although it lies over 4 Å above the surface. That state may be weak in a spectrum, whose main line would then lie higher.", "binding_energy_eV": {"r²SCAN": 285.59, "RPBE": 285.64, "PBEsol": 285.56}, "shifts": [{"from": "free Ru(EtCp)2's C bonded to 2 H and 2 C", "eV": {"r²SCAN": 0.2, "RPBE": 0.15, "PBEsol": 0.26}, "initial-state_part_in_r²SCAN_eV": 1.61, "final-state_part_in_r²SCAN_eV": -1.41}], "in_r²SCAN": {"bader_charge_without_and_with_the_hole_e": [0.09, -1.09], "species'_gain_of_bader_electrons_with_the_hole": 0.78, "correction_for_the_hole's_images_already_included_eV": -0.2}}, {"line": "C 1s", "atom": "C9", "which_is": "C in C14H18Ru, bonded to 3 H and C", "atoms_like_it_with_itself": 2, "bond_lengths_ang": {"H": [1.09, 1.09, 1.09], "C": [1.52]}, "height_over_the_clean_face's_outermost_heavy_atom_ang": 5.0, "doubt": "With a hole in every cell the work function is under 2 eV, so the species probably draws too many electrons. In one such test, putting the holes twice as far apart cut those by 30%, and the line by 0.11 eV. The hole draws much of an electron from the slab, although it lies over 4 Å above the surface. That state may be weak in a spectrum, whose main line would then lie higher.", "binding_energy_eV": {"r²SCAN": 285.4, "RPBE": 285.47, "PBEsol": 285.36}, "shifts": [{"from": "free Ru(EtCp)2's C bonded to 3 H and C", "eV": {"r²SCAN": 0.17, "RPBE": 0.12, "PBEsol": 0.25}, "initial-state_part_in_r²SCAN_eV": 1.48, "final-state_part_in_r²SCAN_eV": -1.31}], "in_r²SCAN": {"bader_charge_without_and_with_the_hole_e": [0.04, -1.12], "species'_gain_of_bader_electrons_with_the_hole": 0.73, "range_of_the_like_atoms'_initial-state_shifts_from_this_one_eV": [0.0, 0.06], "correction_for_the_hole's_images_already_included_eV": -0.21}}, {"line": "Ru 3d5/2", "atom": "Ru10", "which_is": "surface Ru bonded to H and 9 Ru, and to Ru of the species", "atoms_like_it_with_itself": 1, "bond_lengths_ang": {"H": [1.82], "Ru": "2.58 to 2.74", "species Ru": [2.86]}, "height_over_the_clean_face's_outermost_heavy_atom_ang": 0.0, "binding_energy_eV": {"r²SCAN": 279.71, "RPBE": 279.73, "PBEsol": 279.73}, "shifts": [{"from": "the substrate's own line", "eV": {"r²SCAN": -0.28, "RPBE": -0.27, "PBEsol": -0.26}, "initial-state_part_in_r²SCAN_eV": -0.24, "final-state_part_in_r²SCAN_eV": -0.04}], "in_r²SCAN": {"bader_charge_without_and_with_the_hole_e": [0.04, -0.26], "correction_for_the_hole's_images_already_included_eV": 0.0}}, {"line": "Ru 3d5/2", "atom": "Ru11", "which_is": "surface Ru bonded to 9 Ru, and to C and Ru of the species", "atoms_like_it_with_itself": 1, "bond_lengths_ang": {"Ru": "2.58 to 2.78", "species C": [2.15], "species Ru": [2.64]}, "height_over_the_clean_face's_outermost_heavy_atom_ang": 0.0, "binding_energy_eV": {"r²SCAN": 279.76, "RPBE": 279.79, "PBEsol": 279.8}, "shifts": [{"from": "the substrate's own line", "eV": {"r²SCAN": -0.23, "RPBE": -0.21, "PBEsol": -0.2}, "initial-state_part_in_r²SCAN_eV": -0.2, "final-state_part_in_r²SCAN_eV": -0.03}], "in_r²SCAN": {"bader_charge_without_and_with_the_hole_e": [0.08, -0.23], "correction_for_the_hole's_images_already_included_eV": 0.0}}, {"line": "Ru 3d5/2", "atom": "Ru12", "which_is": "surface Ru bonded to 9 Ru, and to 2 C of the species", "atoms_like_it_with_itself": 1, "bond_lengths_ang": {"Ru": "2.61 to 2.78", "species C": [2.26, 2.3]}, "height_over_the_clean_face's_outermost_heavy_atom_ang": 0.1, "binding_energy_eV": {"r²SCAN": 279.69, "RPBE": 279.72, "PBEsol": 279.73}, "shifts": [{"from": "the substrate's own line", "eV": {"r²SCAN": -0.3, "RPBE": -0.27, "PBEsol": -0.26}, "initial-state_part_in_r²SCAN_eV": -0.29, "final-state_part_in_r²SCAN_eV": -0.01}], "in_r²SCAN": {"bader_charge_without_and_with_the_hole_e": [0.09, -0.21], "correction_for_the_hole's_images_already_included_eV": 0.0}}, {"line": "Ru 3d5/2", "atom": "Ru13", "which_is": "surface Ru bonded to 9 Ru, and to C of the species", "atoms_like_it_with_itself": 1, "bond_lengths_ang": {"Ru": "2.58 to 2.75", "species C": [2.19]}, "height_over_the_clean_face's_outermost_heavy_atom_ang": 0.0, "binding_energy_eV": {"r²SCAN": 279.71, "RPBE": 279.73, "PBEsol": 279.75}, "shifts": [{"from": "the substrate's own line", "eV": {"r²SCAN": -0.29, "RPBE": -0.26, "PBEsol": -0.24}, "initial-state_part_in_r²SCAN_eV": -0.25, "final-state_part_in_r²SCAN_eV": -0.04}], "in_r²SCAN": {"bader_charge_without_and_with_the_hole_e": [0.1, -0.2], "correction_for_the_hole's_images_already_included_eV": 0.0}}], "agreement_of_the_functionals": {"shifts_whose_sign_they_agree_on": 13, "shifts_whose_sign_they_disagree_on": 0, "other_shifts_within_0.1_eV_of_zero_in_one_or_more": 1, "their_mean_span": "0.14 eV, or 32% of the shifts' mean size"}, "clean_face's_top_atoms'_binding_energies_in_r²SCAN_eV": ["Ru bonded to 9 Ru, 0.0 Å deep: 279.65", "Ru bonded to 12 Ru, 2.0 Å deep: 280.16"], "structure": {"about": "In Å, with z along the outward normal. The atoms with lines are numbered, and the rest of the species and the slab's nearest atoms follow.", "cell_ang": [[10.788, 0.0, 0.0], [-5.394, 9.343, 0.0], [0.0, 0.0, 23.0]], "atoms": ["Ru1 0.00 0.00 0.00", "C2 0.80 -1.86 -0.22", "C3 0.04 -3.11 -0.01", "C4 2.29 -3.69 0.10", "C5 -0.20 1.95 1.16", "C6 -0.18 -0.13 2.20", "C7 0.94 -4.19 0.24", "C8 -0.61 -1.34 2.96", "C9 -2.08 -1.71 2.77", "Ru10 -1.59 -1.02 -2.16", "Ru11 1.10 -1.01 -2.17", "Ru12 2.52 -3.41 -2.13", "Ru13 -0.22 -3.40 -2.17", "C 0.53 -5.45 0.94", "C 1.66 -6.38 1.35", "C 2.22 -2.27 -0.15", "H 3.16 -4.21 0.48", "H -0.04 -5.14 1.82", "H -0.19 -6.00 0.32", "H 2.24 -6.70 0.48", "H 1.25 -7.27 1.82", "H 2.33 -5.90 2.07", "H -0.97 -3.11 0.40", "H -1.51 -0.78 -0.36", "H 3.02 -1.59 0.11", "C -1.02 0.94 1.74", "C 1.16 0.24 1.86", "C 1.15 1.51 1.23", "H -2.10 0.97 1.82", "H 0.03 -2.18 2.67", "H -0.41 -1.17 4.03", "H -2.32 -1.82 1.71", "H -2.73 -0.94 3.18", "H -2.31 -2.65 3.28", "H 2.04 -0.36 2.06", "H 2.01 2.05 0.86", "H -0.54 2.87 0.72", "Ru 3.87 -1.04 -2.19", "Ru -2.91 -0.28 -4.24", "Ru -1.56 -2.61 -4.23", "Ru -0.21 -0.27 -4.26", "Ru -0.21 1.33 -2.20", "Ru -0.21 -4.95 -4.26", "Ru 2.49 -0.28 -4.25", "Ru 3.83 -2.61 -4.24", "Ru 2.48 -4.95 -4.25", "Ru 1.14 -2.62 -4.27", "Ru -2.93 1.30 -2.20", "Ru 3.84 -5.73 -2.21", "Ru 2.48 1.29 -2.18", "Ru -4.28 -1.06 -2.19", "Ru -1.59 -5.73 -2.20", "Ru 5.22 -3.40 -2.20", "Ru -2.93 -3.39 -2.19", "Ru 1.14 -5.74 -2.20", "Ru 5.17 1.28 -2.19", "Ru 6.53 -5.71 -2.20"]}, "run_times": ["the ground state of a slab in VASP, in PBEsol and then RPBE and then r²SCAN (97 atoms): 1,646 s on 16 vCPUs (AMD EPYC).", "a core hole of a slab in VASP, in PBEsol and then RPBE and then r²SCAN, 13 runs (97 atoms): 1,242 to 3,434 s each on 16 vCPUs (AMD EPYC, Intel Xeon)."]}